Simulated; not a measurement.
{"formula": "NaClO3", "space_group": "P2_13", "property": "relaxed structure and ground state", "method": {"name": "PBE0", "program": "dft", "in_general": "The crystal is relaxed with density functional theory in a plane-wave PAW code, using PBE0, a hybrid functional with a quarter of exact exchange, with spin. DFT starts from a learned potential's guess (PET-MAD or PET-OMat) where that lies near the starting structure, and from the starting structure too where the guess goes far. A few collinear magnetic orders are tried wherever a moment survives, and the relaxation keeps the starting symmetry unless such an order lowers it. All this is at 0 K, for perfectly ordered crystals, without zero-point energy, spin–orbit coupling, a Hubbard U or long-range dispersion forces. Here r²SCAN relaxes each crystal first and searches its magnetic orders. PBE0 then relaxes it again on a coarser k-mesh, and its energy is corrected to the usual mesh by the change that r²SCAN shows between the two. In HSE06, where we tested it, that leaves an error of about 2 meV per atom in an insulator, and up to 20 in a metal. Where both functionals give a crystal no moments and a gap of over 0.15 eV, and r²SCAN shows that the coarser mesh displaces its structure, that is corrected in the same way."}, "values": {"volume_Å3_per_atom": 14.49, "density_g_per_cm3": 2.44, "formation_energy_eV_per_atom": -0.628, "band_gap_eV": 8.44, "least_direct_gap_eV": 8.44, "magnetic_order": "none"}, "structure": {"cell": {"a": 6.618}, "sites": [["Na", "4a", 0.0687, 0.0687, 0.0687], ["Cl", "4a", 0.4173, 0.4173, 0.4173], ["O", "12b", -0.0003, 0.1951, 0.4076]], "relaxed_in": "PBE0", "starting_structure": "a measured one from the Crystallography Open Database", "before_relaxation": {"space_group": "P2_13", "cell": {"a": 6.57}, "sites": [["Na", "4a", 0.064, 0.064, 0.064], ["Cl", "4a", 0.417, 0.417, 0.417], ["O", "12b", 0, 0.197, 0.408]]}}, "measured": ["Measured at an unlisted temperature: a = 6.570 Å (Zeitschrift für Kristallographie 71, 517, 1929; COD 1010216). Cells that old were often given in kX units, and so may be 0.2% too short. The relaxed volume is 2.2% larger. In the measured cell, the relaxed fractional coordinates put every atom within 0.06 Å of its measured place."], "notes_on_the_results": {"notes": ["Relaxed NaClO₃: space group P2_13, 20 atoms in the primitive cell, 14.49 Å³ per atom, 2.44 g/cm³", "Neighbours: Na has 6 O (3 at 2.44 and 3 at 2.52 Å) [NaO₆ octahedron, angles 84 to 104°]. Cl has 3 O at 1.48 Å. O has 1 Cl at 1.48 Å and 2 Na at 2.44 and 2.52 Å.", "Formation energy: −0.628 eV per atom, from bcc Na (space group Im-3m), Cl₂ molecules and O₂ molecules.", "Magnetism: no moments.", "r²SCAN had relaxed the crystal to 13.98 Å³ per atom.", "Band gap (PBE0): 8.44 eV, direct, at a point near k = (0.33, 0, 0). The valence bands are as high at X, to within 0.01 eV. On this structure r²SCAN's gap is 6.41 eV, and direct. Here k is in the reciprocal axes of the conventional cell."]}, "run_times": {"this_calculation": ["r²SCAN single point, 4 runs (20 atoms): from 5 s (3×3×3 k-mesh) to 16 s (32 k-points, spin-polarised) on 4 vCPUs (AMD EPYC), summing to 35 s.", "r²SCAN relaxation (20 atoms, 32 k-points, 5 steps): 20 s on 4 vCPUs (AMD EPYC).", "PBE0 relaxation (20 atoms, 3×3×3 k-mesh, 5 steps): 1.8 min on 16 vCPUs (AMD EPYC).", "r²SCAN single point with band energies, 2 runs (20 atoms, 32 k-points): 13 s (bands at 22 k-points) and 17 s (bands at 33 k-points) on 4 vCPUs (AMD EPYC).", "PBE0 single point with band energies (20 atoms, 3×3×3 k-mesh, bands at 3 k-points): 30 s on 16 vCPUs (AMD EPYC).", "Together these used 43 vCPU-minutes."]}}